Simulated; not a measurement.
{"formula": "BaBiO(BO3)", "space_group": "Pnma", "property": "large polarons", "method": {"name": "r²SCAN, by Fröhlich's model and Feynman's solution of it, from the band masses, the Born charges and the vibrations at Γ", "program": "dft", "known_error": "In our tests on six simple semiconductors and halides, the electrons' coupling lay within 20% of the value that follows from measurements in five (listed by Devreese, arXiv:cond-mat/0004497) and was half of it in CuCl (whose measured phonon we took from memory), and holes, edges of d or f bands and compounds of Pb, Bi or Po weren't tested."}, "notes": ["Spin–orbit coupling is left out. Where an edge is made of the levels of Bi, other than s levels, it can change that carrier's mass severalfold, and the other values change with the mass.", "Masses are in electron masses, at the polar phonons' energy from each band edge, and α is the Fröhlich coupling. The model leaves out short-range forces, which can trap a carrier whatever its α.", "Here k is in the reciprocal vectors of the cell that is given.", "The remaining notes are on the crystal's structure and ground state.", "With spin–orbit coupling a gap in r²SCAN is usually too narrow, so it needn't be nearer the real one than the gap without."], "structure": {"cell": {"a": 8.648, "b": 5.15, "c": 9.715}, "sites": [["Ba", "4c", 0.0069, 0.25, 0.184], ["Bi", "4c", 0.1936, 0.25, 0.562], ["B", "4c", 0.2987, 0.25, 0.9429], ["O", "4c", 0.311, 0.25, 0.0853], ["O", "4c", 0.4241, 0.25, 0.5839], ["O", "8d", 0.2066, 0.5141, 0.3771]], "relaxed_in": "r²SCAN", "starting_structure": "a calculated one from the Materials Project"}, "values": {"electron_frohlich_coupling": 2.97, "electron_polaron_binding_meV": 138, "electron_polaron_mass_m_e": 1.5, "hole_frohlich_coupling": null, "hole_polaron_binding_meV": null, "hole_polaron_mass_m_e": null, "mean_longitudinal_polar_phonon_meV": 45}, "ground_state": {"method": "r²SCAN", "program": "dft", "energy_above_hull_meV_per_atom": 0, "magnetic_order": "none"}, "notes_on_the_results": {"notes": ["ε∞ is 3.83 and ε₀ is 15.8, and 1/ε∞ − 1/ε₀, as a mean over directions, is 0.188. The longitudinal polar modes that screen most lie between 24 and 90 meV. One mean stands for them only roughly.", "Electrons, at a point near k = (0.3, 0, 0): the conductivity mass is 0.78, and α uses ⟨√m⟩² = 0.76. Summed over the polar modes, α is 2.97, and with a mean phonon of 45 meV the length √(ħ/2mω) is 10.6 Å. The polaron is bound by 138 meV, and its mass is 1.5.", "Holes, at a point near k = (0.04, 0.04, 0.17): the conductivity mass is 6.6, and α uses ⟨√m⟩² = 7.8. Summed over the polar modes, α is 9.51, and with a mean phonon of 45 meV the length √(ħ/2mω) is 3.3 Å. The polaron is bound by 568 meV, and its mass is 660. With the band's anisotropy, the coupling adds to the polaron's mass, to first order, as α = 10.56 would in a round band. By direction and band, the masses run from about 4.2 to 16 or more, so one mass stands for them only roughly. The polaron's binding and mass are unsure, since so strongly coupled a carrier may well trap itself and hop, which a large polaron's model doesn't describe. None of these numbers for the holes counts as a value, since in r²SCAN another valley at a point near k = (0.38, 0.46, 0), or a flat stretch of the band, lies within 0.05 eV of their edge, and the model leaves that out.", "Each band within 0.12 eV of an edge is calculated out to 0.4 Å⁻¹ from it, and interpolated smoothly between the calculated directions. The conductivity mass is from the carriers' mean squared speed in those bands, by Boltzmann's weights. Their kT is set to two fifths of the phonons' energy, so that a parabolic band's current would be carried at that energy.", "For the coupling and the range of masses, a band is taken as a parabola in each direction, which understates α and the polaron's mass where it flattens further out. Where it doesn't reach the phonons' energy, the parabola is fitted where it comes nearest to that, and is rough. In the coupling, a split-off band counts by its Boltzmann factor at 300 K, or is left out if it's over 0.04 eV away and flat in some direction. A polaron's mass is the conductivity mass times the factor that Feynman's whole solution gives for the ellipsoid that best fits its band.", "The remaining notes are on the crystal's structure and ground state.", "Without spin–orbit coupling, a wide gap in r²SCAN of an oxide of Bi is typically within about 10% of the measured edge of absorption."]}, "run_times": {"this_property": ["r²SCAN DFPT Γ-point phonons, permittivity and Born charges with their ground state (28 atoms, 24 k-points, further k-points of its own for the field's response): 87 s on 16 vCPUs (AMD EPYC).", "r²SCAN single point with band energies, 2 runs (28 atoms, 24 k-points): 19 s (bands at 98 k-points) and 43 s (bands at 393 k-points) on 16 vCPUs (AMD EPYC).", "r²SCAN single point with band energies, 4 runs (28 atoms, 24 k-points): from 13 s (bands at 1 k-point) to 19 s (bands at 10 k-points) on 4 vCPUs (AMD EPYC), summing to 67 s.", "Together these used 44 vCPU-minutes."]}}